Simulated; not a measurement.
{"formula": "C15H11Cl2NO4", "space_group": "P-1", "property": "Bader charges", "method": {"name": "r²SCAN+rVV10, with Bader's analysis of the density", "program": "our DFT code", "known_error": "In our tests on over 100 crystals, our DFT code's and VASP's mean charges of an element differed by 0.01 e in the median, and by about 0.3 e at most, in perchlorates, where our DFT code's match a calculation with all the electrons."}, "notes": ["Sites are numbered by element in the order of the structure's list, and are given only where an element's atoms differ by 0.05 e or more.", "A Bader charge is not an oxidation state: in a salt it's usually smaller, and in an alloy it also counts how the atoms share the space.", "Our own script averages the atoms' charges, and gives any maximum of the density on a bond between two like atoms of a non-metal or metalloid to those atoms."], "caution": "The crystal's structure or ground state is in some doubt; see the notes after the results.", "structure": {"cell": {"a": 7.2, "b": 8.56, "c": 11.932, "alpha": 77.4, "beta": 82.74, "gamma": 83.31}, "sites": [["C", "2i", 0.0355, 0.275, 0.1528], ["C", "2i", 0.0415, 0.5674, 0.8553], ["C", "2i", 0.0831, 0.8398, 0.8514], ["C", "2i", 0.2012, 0.5563, 0.5681], ["C", "2i", 0.222, 0.7176, 0.5603], ["C", "2i", 0.2305, 0.5233, 0.8679], ["C", "2i", 0.2638, 0.4891, 0.4724], ["C", "2i", 0.2738, 0.8014, 0.865], ["C", "2i", 0.3039, 0.8087, 0.4587], ["C", "2i", 0.3446, 0.6412, 0.8728], ["C", "2i", 0.3452, 0.5767, 0.3705], ["C", "2i", 0.3651, 0.7389, 0.3633], ["C", "2i", 0.3987, 0.9286, 0.872], ["C", "2i", 0.4503, 0.8299, 0.2511], ["C", "2i", 0.4719, 0.0139, 0.7514], ["H", "2i", 0.1376, 0.483, 0.6459], ["H", "2i", 0.1839, 0.242, 0.1592], ["H", "2i", 0.1731, 0.7725, 0.6337], ["H", "2i", 0.2869, 0.3991, 0.8753], ["H", "2i", 0.3163, 0.9352, 0.4538], ["H", "2i", 0.3145, 0.0163, 0.9166], ["H", "2i", 0.3602, 0.0414, 0.6937], ["H", "2i", 0.3937, 0.5209, 0.2978], ["H", "2i", 0.421, 0.067, 0.2861], ["H", "2i", 0.4919, 0.6086, 0.8853], ["H", "2i", 0.4826, 0.1625, 0.9869], ["O", "2i", 0.1821, 0.2398, 0.5728], ["O", "2i", 0.2879, 0.2639, 0.3923], ["O", "2i", 0.4425, 0.137, 0.0695], ["O", "2i", 0.4607, 0.7711, 0.1656], ["N", "2i", 0.2433, 0.3188, 0.4797], ["Cl", "2i", 0.0123, 0.9618, 0.1622], ["Cl", "2i", 0.1053, 0.5769, 0.1508]], "relaxed_in": "r²SCAN+rVV10", "starting_structure": "a measured one from the Crystallography Open Database"}, "values": {"mean_charges_e": {"C": 0.12, "H": 0.15, "O": -0.84, "N": 0.37, "Cl": -0.24}, "charges_of_unlike_sites_e": {"C1": 0.05, "C2": 0.03, "C3": 0.03, "C4": -0.01, "C5": 0.01, "C6": 0.01, "C7": 0.21, "C8": 0.01, "C9": -0.03, "C10": -0.02, "C11": 0.02, "C12": -0.02, "C13": 0.59, "C14": 1.02, "C15": -0.04, "H1": 0.13, "H2": 0.14, "H3": 0.09, "H4": 0.1, "H5": 0.09, "H6": 0.06, "H7": 0.08, "H8": 0.15, "H9": 0.08, "H10": 0.09, "H11": 0.62, "O1": -0.49, "O2": -0.5, "O3": -1.18, "O4": -1.2}, "mean_basin_volumes_Å3": {"C": 9.9, "H": 5.7, "O": 16.9, "N": 7.1, "Cl": 29.4}}, "ground_state": {"method": "r²SCAN+rVV10", "program": "our DFT code", "energy_above_hull_meV_per_atom": 368, "magnetic_order": "none"}, "notes_on_the_results": {"notes": ["The basins leave out 3% of the cell, where the density is under 0.001 electrons per bohr³.", "The remaining notes are on the crystal's structure and ground state.", "Its volume ends 6% smaller than in the measured structure from which it began. The calculation leaves out thermal and zero-point expansion.", "In our tests on crystals of molecules, so narrow a gap in r²SCAN+rVV10 was typically 25 to 40% narrower than HSE06's, which may itself be too narrow."]}, "run_times": {"this_property": ["Our DFT code, r²SCAN+rVV10 single point with Bader charges (66 atoms, 72 k-points): 71 s on 16 vCPUs (Intel Xeon)."]}}